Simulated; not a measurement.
{"material": "amorphous Zr₈₆Bi₉Ti₅ oxide", "nominal_atomic_percent": {"Bi": 3.05, "O": 66.16, "Ti": 1.69, "Zr": 29.1}, "how_its_cells_were_made": "The learned potential PET-MAD-S 1.6 cooled 6 melts of about 100 atoms (starting temperature 3400 to 4100 K) at 78 to 230 K/ps, with its pressure corrected to DFT's, to 45% of their starting temperature, and then to 300 K in a few ps. VASP, in r²SCAN+rVV10 without spin, then relaxed each glass's atoms and volume at 0 K. Springs kept the hot anions from pairing. So fast a quench leaves more disorder than a real glass has, and the composition may really crystallise or unmix.", "cell": "Number 2 of 6. One cell's values scatter about the glass's.", "atoms_in_the_cell": {"Bi": 2, "O": 65, "Ti": 2, "Zr": 29}, "structure": {"method": "A learned potential's quench, last relaxed in r²SCAN+rVV10 by our DFT code.", "cubic_cell_side_angstrom": 10.708, "positions_angstrom": {"Bi": [[9.49, 6.8, 1.62], [6.15, 1.72, 7.24]], "O": [[10.28, 1.04, 5.07], [0.33, 5.0, 8.52], [6.86, 1.16, 2.77], [10.24, 2.35, 7.45], [7.47, 3.62, 3.78], [2.1, 1.37, 6.87], [6.36, 7.68, 8.0], [4.46, 10.15, 3.64], [0.49, 7.0, 6.91], [9.42, 1.08, 2.51], [4.27, 5.49, 7.94], [6.71, 9.03, 2.34], [0.79, 7.9, 9.63], [4.05, 6.21, 0.69], [7.87, 2.22, 6.1], [8.22, 5.57, 8.32], [10.19, 4.56, 6.03], [5.27, 5.02, 5.06], [3.0, 9.68, 6.54], [1.47, 2.79, 1.83], [2.39, 5.78, 9.57], [9.55, 5.36, 10.58], [7.43, 6.03, 1.63], [7.78, 3.21, 1.11], [7.84, 7.48, 4.33], [3.29, 0.57, 9.25], [2.51, 2.13, 4.35], [5.8, 10.15, 8.53], [7.81, 5.47, 5.8], [0.18, 2.55, 10.28], [0.95, 5.61, 1.4], [3.63, 8.6, 9.12], [7.89, 10.38, 4.76], [0.04, 3.18, 3.98], [6.51, 8.84, 10.57], [6.15, 5.93, 10.07], [3.61, 0.57, 1.12], [5.45, 6.86, 3.1], [9.48, 9.19, 1.74], [1.54, 8.46, 1.26], [8.3, 2.95, 9.09], [10.21, 8.62, 4.9], [8.91, 10.69, 10.43], [1.1, 0.18, 1.42], [6.43, 3.89, 7.56], [2.8, 8.1, 3.75], [0.6, 9.79, 6.96], [0.75, 0.19, 9.45], [9.43, 5.57, 3.45], [2.26, 4.13, 6.28], [2.75, 3.39, 10.19], [0.85, 6.51, 4.44], [1.8, 10.41, 4.07], [5.41, 7.62, 5.66], [2.93, 4.99, 3.65], [4.95, 3.21, 2.48], [4.15, 8.73, 1.0], [5.65, 3.38, 10.45], [6.31, 0.76, 0.36], [4.85, 2.06, 5.56], [8.89, 8.16, 7.29], [9.04, 8.09, 9.98], [2.96, 7.11, 6.24], [8.52, 0.05, 7.84], [5.45, 10.23, 6.0]], "Ti": [[1.98, 10.68, 7.92], [6.2, 2.41, 1.34]], "Zr": [[3.6, 0.42, 5.15], [0.92, 4.86, 3.24], [9.93, 6.84, 8.6], [9.61, 1.45, 9.18], [0.86, 4.44, 10.42], [1.46, 8.42, 5.41], [0.66, 1.36, 3.09], [8.67, 3.87, 7.16], [5.83, 7.31, 1.06], [2.66, 7.55, 10.57], [4.14, 3.44, 4.21], [4.81, 10.25, 10.38], [2.11, 5.67, 7.45], [4.33, 4.82, 9.91], [9.47, 10.13, 6.09], [7.9, 10.49, 1.56], [8.28, 1.85, 4.05], [0.77, 2.8, 5.93], [7.1, 5.54, 3.76], [9.61, 6.63, 5.27], [7.66, 9.1, 8.82], [10.67, 9.42, 0.15], [6.2, 5.82, 7.09], [3.93, 6.62, 4.43], [4.78, 8.79, 7.33], [2.09, 1.55, 0.1], [7.62, 4.54, 10.3], [6.41, 9.05, 4.33], [2.82, 9.72, 2.35]]}}, "density": {"method": "The volume that VASP's r²SCAN+rVV10 gave after the learned potential's quench.", "known_error": "It was 4% from the measured density (root mean square) in 45 oxide glasses and dense films.", "g_per_cm3": 5.68}, "thermal_conductivity": {"method": "Calculated by the harmonic theory of Allen and Feldman, in r²SCAN+rVV10 without spin, by our plane-wave PAW DFT code. That relaxed the cell's atoms again at its volume, to 0.003 eV/Å, and found its force constants by perturbation theory, at 500 eV and Γ. They were interpolated to 4×4×4 wavevectors, with the long-ranged forces of the Born charges. A mode's diffusivity sums its couplings to the others by the heat flux, and we gave that sum's delta function a Gaussian's standard deviation of 1.2 meV, which is four spacings of the lower half of the modes. The modes have Bose–Einstein statistics, and the structure is frozen at every temperature. Anharmonicity, the long free paths of sound waves, any electrons' heat and a film's interfaces are left out.", "known_error": "It usually reads low, and it failed its check on films. For about 55 bulk oxide glasses at room temperature, it gave a median 0.8 of the measured value, and 0.65 to 1.1 for eight in ten. About a quarter of those were measured as diffusivities, which we multiplied by our own heat capacities. For 19 oxide and nitride films the median was 0.8 too, but that range was 0.5 to 1.6, and it predicted the changes between one laboratory's films no better than assuming none. In–Zn and In–Ga–Zn oxides read 0.45 to 0.75, and no oxide of Hf or Zr could be checked. Other temperatures are nearly unchecked, and the cold values can be much lower still, as Si₃N₄'s was at 100 K.", "cautions": ["Some of these results are doubtful; see the notes after them."], "at_300_k_w_per_m_k": 1.02, "along_x_y_and_z_at_300_k_w_per_m_k": [1.03, 1.06, 0.971], "by_temperature_w_per_m_k": {"100 K": 0.488, "150 K": 0.7, "200 K": 0.849, "250 K": 0.951, "300 K": 1.02, "400 K": 1.11, "500 K": 1.15, "600 K": 1.18}, "notes_on_the_results": {"cautions": ["In this cell, the Bragg reflections are near or over our limit for a glass, so there may be some crystalline order."]}}, "dielectric_response": {"method": "Perturbation theory in r²SCAN+rVV10 by our DFT code, on a shifted 2×2×2 mesh, with the ions' part from the harmonic modes at Γ. One soft mode can dominate that part in a cell.", "known_error": "These weren't themselves checked against measurements. In 356 oxide cells both constants were a median 2% above those of a method in VASP, whose static constant erred by about 25% against measured oxides. That one was 1.6 to 1.8 times too high for five of nine films with much La or Zr, and only 0.4 to 0.6 of the four highest measured constants, those of Nb₂O₅, SrTa₂O₆, LaLuO₃ and a bismuth borate.", "electronic_dielectric_constant": 4.83, "static_dielectric_constant": 28.8, "mean_born_charges_e": {"Bi": 4.3, "O": -2.6, "Ti": 4.92, "Zr": 5.19}}, "notes_on_the_results": {"remarks": ["2 of the 6 melts showed Bragg peaks at first, and ended amorphous only when cooled again, faster."]}, "run_times": ["r²SCAN+rVV10 relaxation, perturbation theory with a field and Allen–Feldman sums in our DFT code (98 atoms): 568 s on 16 vCPUs (AMD EPYC)."]}